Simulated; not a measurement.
{"series": "The ions of TaF₄₋ₙ(NH2)ₙ, in the gas", "what_changes": "the number of F ligands that NH2 replaces, n", "about": "These values are gathered from the members' own records, and the series may have further members that aren't given here. A pair of members is compared in the methods that have both. The methods disagree on it if two put it in opposite orders, each by more than any stated margin, and it's otherwise too close to tell if one is within that margin. Signs are counted likewise. A percentage is null where the mean size is within the margin. Agreement between methods doesn't show that they're right.", "quantities": [{"quantity": "the vertical ionisation energy, in eV", "methods_and_checks": ["Single points in PySCF, in a triple-zeta basis with diffuse functions (quadruple zeta for CCSD(T)), on ωB97X-D3(BJ) structures, with a shared spin–orbit shift and, unless the value is vertical, zero-point energy. A member may never have been made. The check that follows covers only the members that are marked as within it. On 24 measured vertical ionisation energies of transition metals' compounds (d⁰ and d¹⁰ halides and oxides, metallocenes and two carbonyls), ωB97M-V is off by a mean of 0.22 eV (2.3%), which passes the limit of 5% that was set beforehand, as do its trends."], "members": [{"member": "TaF3(NH2)", "ωB97M-V": 7.96, "PBE0-D3(BJ)": 7.94, "r²SCAN-D4": 7.83, "B2GP-PLYP-D3(BJ)": 7.84, "CCSD(T)": 7.87}, {"member": "Ta(NH2)4", "ωB97M-V": 5.7, "PBE0-D3(BJ)": 5.65, "r²SCAN-D4": 5.51, "B2GP-PLYP-D3(BJ)": 5.55, "CCSD(T)": 5.63}], "agreement": {"margin": 0.05, "all methods": {"on_each_member's_sign": {"agree": 2, "disagree": 0}, "on_each_pair's_order": {"agree": 1, "disagree": 0}}, "PBE0-D3(BJ) against ωB97M-V": {"on_each_member's_sign": {"agree": 2, "disagree": 0}, "on_each_pair's_order": {"agree": 1, "disagree": 0}, "mean_difference": -0.035, "mean_absolute_difference_as_percent_of_the_mean_size": 0.5, "mean_absolute_difference_in_changes_between_members_as_percent_of_their_mean_size": 1.3}, "r²SCAN-D4 against ωB97M-V": {"on_each_member's_sign": {"agree": 2, "disagree": 0}, "on_each_pair's_order": {"agree": 1, "disagree": 0}, "mean_difference": -0.16, "mean_absolute_difference_as_percent_of_the_mean_size": 2.3, "mean_absolute_difference_in_changes_between_members_as_percent_of_their_mean_size": 2.7}, "B2GP-PLYP-D3(BJ) against ωB97M-V": {"on_each_member's_sign": {"agree": 2, "disagree": 0}, "on_each_pair's_order": {"agree": 1, "disagree": 0}, "mean_difference": -0.135, "mean_absolute_difference_as_percent_of_the_mean_size": 2.0, "mean_absolute_difference_in_changes_between_members_as_percent_of_their_mean_size": 1.3}, "CCSD(T) against ωB97M-V": {"on_each_member's_sign": {"agree": 2, "disagree": 0}, "on_each_pair's_order": {"agree": 1, "disagree": 0}, "mean_difference": -0.08, "mean_absolute_difference_as_percent_of_the_mean_size": 1.2, "mean_absolute_difference_in_changes_between_members_as_percent_of_their_mean_size": 0.9}}}, {"quantity": "the adiabatic ionisation energy, in eV", "methods_and_checks": ["Single points in PySCF, in a triple-zeta basis with diffuse functions (quadruple zeta for CCSD(T)), on ωB97X-D3(BJ) structures, with a shared spin–orbit shift and, unless the value is vertical, zero-point energy. A member may never have been made. Each ion has the lowest form that any start reached. Other isomers weren't searched for, and may lie lower. The check that follows covers only the members that are marked as within it. On 23 measured adiabatic ionisation energies of transition metals' compounds (small oxides, carbonyls, Cp compounds and three monofluorides), ωB97M-V is off by a mean of 0.22 eV (2.9%), which passes the limit of 5% that was set beforehand, as do its trends."], "members": [{"member": "TaF3(NH2)", "ωB97M-V": 6.8, "PBE0-D3(BJ)": 6.75, "r²SCAN-D4": 6.68, "B2GP-PLYP-D3(BJ)": 6.72, "CCSD(T)": 6.78}, {"member": "Ta(NH2)4", "ωB97M-V": 5.03, "PBE0-D3(BJ)": 4.94, "r²SCAN-D4": 4.82, "B2GP-PLYP-D3(BJ)": 4.91, "CCSD(T)": 5.02}], "agreement": {"margin": 0.05, "all methods": {"on_each_member's_sign": {"agree": 2, "disagree": 0}, "on_each_pair's_order": {"agree": 1, "disagree": 0}}, "PBE0-D3(BJ) against ωB97M-V": {"on_each_member's_sign": {"agree": 2, "disagree": 0}, "on_each_pair's_order": {"agree": 1, "disagree": 0}, "mean_difference": -0.07, "mean_absolute_difference_as_percent_of_the_mean_size": 1.2, "mean_absolute_difference_in_changes_between_members_as_percent_of_their_mean_size": 2.3}, "r²SCAN-D4 against ωB97M-V": {"on_each_member's_sign": {"agree": 2, "disagree": 0}, "on_each_pair's_order": {"agree": 1, "disagree": 0}, "mean_difference": -0.165, "mean_absolute_difference_as_percent_of_the_mean_size": 2.8, "mean_absolute_difference_in_changes_between_members_as_percent_of_their_mean_size": 5.1}, "B2GP-PLYP-D3(BJ) against ωB97M-V": {"on_each_member's_sign": {"agree": 2, "disagree": 0}, "on_each_pair's_order": {"agree": 1, "disagree": 0}, "mean_difference": -0.1, "mean_absolute_difference_as_percent_of_the_mean_size": 1.7, "mean_absolute_difference_in_changes_between_members_as_percent_of_their_mean_size": 2.3}, "CCSD(T) against ωB97M-V": {"on_each_member's_sign": {"agree": 2, "disagree": 0}, "on_each_pair's_order": {"agree": 1, "disagree": 0}, "mean_difference": -0.015, "mean_absolute_difference_as_percent_of_the_mean_size": 0.3, "mean_absolute_difference_in_changes_between_members_as_percent_of_their_mean_size": 0.6}}}, {"quantity": "the adiabatic electron affinity, in eV", "methods_and_checks": ["Single points in PySCF, in a triple-zeta basis with diffuse functions (quadruple zeta for CCSD(T)), on ωB97X-D3(BJ) structures, with a shared spin–orbit shift and, unless the value is vertical, zero-point energy. A member may never have been made. Each ion has the lowest form that any start reached. Other isomers weren't searched for, and may lie lower. The check that follows covers only the members that are marked as within it. On 36 measured adiabatic electron affinities of transition metals' compounds (mostly oxides and carbonyls, with only two halides), ωB97M-V is off by a mean of 0.20 eV (9.8%), which passes the limit of 12% that was set beforehand, as do its trends."], "members": [{"member": "TaF3(NH2)", "ωB97M-V": 1.47, "PBE0-D3(BJ)": 1.24, "r²SCAN-D4": 1.21, "B2GP-PLYP-D3(BJ)": 1.46, "CCSD(T)": 1.61}, {"member": "Ta(NH2)4", "note": "In ωB97M-V the anion lies above the neutral and a free electron, so it's at best metastable.", "ωB97M-V": -0.25, "PBE0-D3(BJ)": -0.42, "r²SCAN-D4": -0.31, "B2GP-PLYP-D3(BJ)": -0.18, "CCSD(T)": 0.01}], "agreement": {"margin": 0.05, "all methods": {"on_each_member's_sign": {"agree": 1, "disagree": 0, "too_close_to_tell": 1}, "on_each_pair's_order": {"agree": 1, "disagree": 0}}, "PBE0-D3(BJ) against ωB97M-V": {"on_each_member's_sign": {"agree": 2, "disagree": 0}, "on_each_pair's_order": {"agree": 1, "disagree": 0}, "mean_difference": -0.2, "mean_absolute_difference_as_percent_of_the_mean_size": 23.3, "mean_absolute_difference_in_changes_between_members_as_percent_of_their_mean_size": 3.5}, "r²SCAN-D4 against ωB97M-V": {"on_each_member's_sign": {"agree": 2, "disagree": 0}, "on_each_pair's_order": {"agree": 1, "disagree": 0}, "mean_difference": -0.16, "mean_absolute_difference_as_percent_of_the_mean_size": 18.6, "mean_absolute_difference_in_changes_between_members_as_percent_of_their_mean_size": 11.6}, "B2GP-PLYP-D3(BJ) against ωB97M-V": {"on_each_member's_sign": {"agree": 2, "disagree": 0}, "on_each_pair's_order": {"agree": 1, "disagree": 0}, "mean_difference": 0.03, "mean_absolute_difference_as_percent_of_the_mean_size": 4.7, "mean_absolute_difference_in_changes_between_members_as_percent_of_their_mean_size": 4.7}, "CCSD(T) against ωB97M-V": {"on_each_member's_sign": {"agree": 1, "disagree": 0, "too_close_to_tell": 1}, "on_each_pair's_order": {"agree": 1, "disagree": 0}, "mean_difference": 0.2, "mean_absolute_difference_as_percent_of_the_mean_size": 23.3, "mean_absolute_difference_in_changes_between_members_as_percent_of_their_mean_size": 7.0}}}, {"quantity": "the peak of the total cross section for ionisation by electrons, in Å²", "methods_and_checks": ["The binary-encounter-Bethe (BEB) model, on PySCF's Hartree–Fock orbitals with its threshold moved to DFT's ionisation energy, or on G₀W₀'s levels from ωB97X-D3(BJ). Both have core potentials beyond Ne. On 1 measured peak cross section of a transition metal's compound, BEB on Hartree–Fock's levels is off by 0.30 Å² (2.0%), but that is too few to judge."], "members": [{"member": "TaF3(NH2)", "BEB on Hartree–Fock's levels": 8.91, "BEB on G₀W₀'s levels": 10.7}, {"member": "Ta(NH2)4", "BEB on Hartree–Fock's levels": 15.8, "BEB on G₀W₀'s levels": 18.5}], "agreement": {"BEB on G₀W₀'s levels against BEB on Hartree–Fock's levels": {"on_each_member's_sign": {"agree": 2, "disagree": 0}, "on_each_pair's_order": {"agree": 1, "disagree": 0}, "mean_difference": 2.24, "mean_absolute_difference_as_percent_of_the_mean_size": 18.2, "mean_absolute_difference_in_changes_between_members_as_percent_of_their_mean_size": 13.2}}}, {"quantity": "the mean static electronic polarisability, in Å³", "methods_and_checks": ["ωB97M-V without its VV10 term, in PySCF, with all electrons in x2c-TZVPPall and diffuse functions. The polarisability is the electronic part alone, from the dipole in small static fields. The check that follows covers only the members that are marked as within it. On 16 measured polarisabilities (of hydrides, halides, three metallocenes and OsO4), ωB97M-V is off by a mean of 0.31 Å³ (3.6%), which passes the limit of 6% that was set beforehand, as do its trends."], "members": [{"member": "TaF3(NH2)", "ωB97M-V": 7.54}, {"member": "Ta(NH2)4", "ωB97M-V": 12.5}]}]}